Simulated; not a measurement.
{"formula": "CsAs4O6Br", "space_group": "P6/mmm", "property": "spin–orbit splittings at the band edges", "method": {"name": "r²SCAN with spin–orbit coupling", "program": "dft", "known_error": "In our tests on 11 semiconductors with no atom heavier than tellurium, r²SCAN's split-off energies were typically 5% under the measured ones (in Carrier and Wei, arXiv:cond-mat/0403409), while its gaps are usually too narrow, and its spin splittings have had only one test against measurement (Sakano et al., arXiv:1205.3005)."}, "notes": ["The bands, and so the gap, were made self-consistent with spin–orbit coupling, with no atom moved.", "The crystal has an inversion, which with time reversal keeps every level twofold, so no band's spins are split.", "The remaining notes are on the crystal's structure and ground state.", "The gap in r²SCAN+rVV10 is typically 20 to 30% too narrow, by our tests."], "values": {"r²SCAN_gap_without_the_coupling_eV": 3.61, "r²SCAN_gap_with_the_coupling_eV": 3.59, "valence_top_at": "L", "conduction_bottom_at": "Γ", "valence_spin_splitting_meV": 0, "valence_spin_splitting_coefficient_α_eV_Å": 0, "conduction_spin_splitting_meV": 0, "conduction_spin_splitting_coefficient_α_eV_Å": 0}, "structure": {"cell": {"a": 5.274, "c": 9.454}, "sites": [["Cs", "1a", 0, 0, 0], ["As", "4h", "1/3", "2/3", 0.3052], ["O", "6i", 0.5, 0, 0.2023], ["Br", "1b", 0, 0, 0.5]], "relaxed_in": "r²SCAN+rVV10", "starting_structure": "a calculated one, made by putting other elements into a structure from the Materials Project or the Crystallography Open Database and relaxing it with the learned potential PET-OMat"}, "ground_state": {"method": "r²SCAN+rVV10", "program": "dft", "energy_above_hull_meV_per_atom": 0, "magnetic_order": "none"}, "notes_on_the_results": {"notes": ["Without the coupling, the conduction edge at Γ has three levels within 142 meV. With it, the second pair of levels there lies 104 meV higher than the first, and the third 187 meV higher. The closest fit to one threefold level has a split-off energy of 92 meV. That doesn't count as a value, since the fit misses one of the levels by 25 meV.", "Without the coupling, the valence edge isn't a threefold level that lies clear of the other bands, so it gets no split-off energy."]}, "run_times": {"this_property": ["r²SCAN single point, 2 runs (12 atoms): 5 s (75 k-points) and 7 s (196 k-points) on 4 vCPUs (AMD EPYC).", "r²SCAN single point with band energies, 2 runs (12 atoms, 75 k-points): 6 s (bands at 17 k-points) and 7 s (bands at 49 k-points) on 4 vCPUs (AMD EPYC).", "r²SCAN+SOC single point with band energies (12 atoms, 75 k-points, with a search for the band edges over many further k-points): 7 s on 16 vCPUs (AMD EPYC).", "Together these used 3.5 vCPU-minutes."]}}